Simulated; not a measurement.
{"formula": "C13H15N3O2S", "space_group": "P-1", "property": "relaxed structure and formation energy", "method": {"name": "r²SCAN+rVV10", "program": "dft", "known_error": "On molecular and organic crystals with hydrogen in our tests, none with a Hubbard U, it put 14 formation energies 0.1 eV per atom below their measured enthalpies, and made volumes 5% too small, on average. Its competing phases and elements may have used any of our builds. Put on one zero, their energies agreed within 0.13 meV per atom in nine of ten, but about one magnetic run in fifty ended in another state."}, "notes": ["The hull is built from a list of measured and predicted phases of these elements, in the same method. Most of those were relaxed by a learned potential and then loosely by DFT, which in a few left the potential's cell as it was.", "The formation energy leaves out zero-point energy, which matters with so much hydrogen.", "The cohesive energy is relative to free atoms, and not to free molecules.", "An organic compound can lie far above the hull and still keep, since its bonds change only over high barriers.", "The groups are judged by their atoms' distances, and leave out bonds to metals.", "A label such as C1 counts that element's sites, in the structure's order.", "The formation energy is relative to graphite, H₂ molecules, O₂ molecules, N₂ molecules and orthorhombic S₈.", "Our list of phases has no other structure of this formula, so none was compared.", "In a crystal of molecules, the gap in r²SCAN+rVV10 was typically 35 to 45% narrower than by G₀W₀ in our tests."], "values": {"formation_energy_eV_per_atom": -0.109, "energy_above_hull_meV_per_atom": 246, "cohesive_energy_eV_per_atom": 4.77, "band_gap_eV": 4.41, "gap_is_direct": false, "least_direct_gap_eV": 4.44, "density_g_per_cm3": 1.46, "volume_Å3_per_atom": 9.26, "magnetic_order": "none", "covalent_groups_of_non_metals_per_formula_unit": {"C13H15N3O2S": 1}, "dimensions_of_bonding": 0, "is_polar": false, "nearest_neighbours_Å": {"C–H": 1.08, "C–N": 1.15, "C–C": 1.39, "O–S": 1.44}, "neighbours": {"C1, C5, C6 and C10": "1 H at 1.08 Å and 2 C at 1.39 to 1.40 Å (C–C–C 119 to 121°)", "C2": "3 C (2 at 1.40 and 1 at 1.50 Å)", "C3 and C7": "2 H at 1.09 Å (107 to 109° apart), 1 N at 1.46 Å and 1 C at 1.54 Å (N–C–C 113 to 114°)", "C4 and C11": "2 H at 1.09 Å (106 to 107° apart) and 2 C at 1.45 to 1.54 Å (C–C–C 112 to 113°)", "C8": "3 H at 1.09 Å and 1 C at 1.50 Å", "C9": "2 C at 1.39 Å (121° apart) and 1 S at 1.76 Å", "C12 and C13": "1 N at 1.15 Å and 1 C at 1.45 Å (N–C–C 178°)", "H1, H2, H3, H4, H5, H6, H7, H8, H9, H10, H11, H12, H13, H14 and H15": "1 C at 1.08 to 1.09 Å", "O1 and O2": "1 S at 1.44 Å", "N1 and N3": "1 C at 1.15 Å", "N2": "2 C at 1.46 Å (119° apart) and 1 S at 1.64 Å", "S": "2 O at 1.44 Å (119° apart), 1 N at 1.64 Å and 1 C at 1.76 Å"}, "lowest_mixture_of_other_formulas": [{"formula": "C", "share_of_atoms": 0.382}, {"formula": "(NH4)2S", "space_group": "Fm-3m", "share_of_atoms": 0.324, "formation_energy_eV_per_atom": -0.377, "structure_is_from": "OQMD"}, {"formula": "NH3·H2O", "space_group": "Pbca", "share_of_atoms": 0.206, "formation_energy_eV_per_atom": -0.675}, {"formula": "H2O", "space_group": "R-3", "share_of_atoms": 0.088, "formation_energy_eV_per_atom": -1.067, "structure_is_from": "the Materials Project"}], "energy_above_that_mixture_meV_per_atom": 246}, "structure": {"cell": {"a": 5.724, "b": 8.92, "c": 12.37, "alpha": 92.4, "beta": 94.03, "gamma": 89.85}, "sites": [["C", "2i", 0.037, 0.3895, 0.2346], ["C", "2i", 0.061, 0.7658, 0.9277], ["C", "2i", 0.0718, 0.76, 0.2658], ["C", "2i", 0.0847, 0.9313, 0.2836], ["C", "2i", 0.1125, 0.71, 0.8247], ["C", "2i", 0.1477, 0.2791, 0.0309], ["C", "2i", 0.2142, 0.6519, 0.4431], ["C", "2i", 0.2314, 0.8675, 0.9921], ["C", "2i", 0.2402, 0.4357, 0.1904], ["C", "2i", 0.2972, 0.3805, 0.0886], ["C", "2i", 0.3085, 0.7793, 0.5214], ["C", "2i", 0.3124, 0.9909, 0.2638], ["C", "2i", 0.4464, 0.1897, 0.4896], ["H", "2i", -0.0093, 0.4335, 0.3132], ["H", "2i", 0.0505, 0.0177, 0.77], ["H", "2i", 0.0262, 0.6423, 0.4518], ["H", "2i", 0.0442, 0.9658, 0.366], ["H", "2i", 0.1018, 0.2765, 0.7149], ["H", "2i", 0.09, 0.7305, 0.1804], ["H", "2i", 0.1442, 0.944, 0.0473], ["H", "2i", 0.1951, 0.2359, 0.9521], ["H", "2i", 0.2108, 0.8831, 0.5091], ["H", "2i", 0.2728, 0.7453, 0.7916], ["H", "2i", 0.2884, 0.7485, 0.6048], ["H", "2i", 0.2997, 0.5476, 0.4655], ["H", "2i", 0.332, 0.9331, 0.9391], ["H", "2i", 0.3568, 0.8023, 0.0418], ["H", "2i", 0.4566, 0.4163, 0.0552], ["O", "2i", 0.424, 0.5027, 0.6567], ["O", "2i", 0.4699, 0.3454, 0.8175], ["N", "2i", 0.2522, 0.1636, 0.5007], ["N", "2i", 0.2517, 0.6792, 0.3298], ["N", "2i", 0.4967, 0.0343, 0.2491], ["S", "2i", 0.4251, 0.569, 0.2625]], "relaxed_in": "r²SCAN+rVV10", "before_relaxation": {"source": "a measured one from the Crystallography Open Database", "space_group": "P-1", "cell": {"a": 5.799, "b": 9.149, "c": 12.857, "alpha": 92.15, "beta": 94.28, "gamma": 90.55}, "sites": [["C", "2i", 0.0429, 0.389, 0.2383], ["C", "2i", 0.0634, 0.7575, 0.9212], ["C", "2i", 0.0761, 0.7606, 0.2667], ["C", "2i", 0.09, 0.928, 0.2852], ["C", "2i", 0.1064, 0.7103, 0.82], ["C", "2i", 0.1352, 0.2949, 0.038], ["C", "2i", 0.2168, 0.6512, 0.4398], ["C", "2i", 0.2336, 0.8606, 0.9845], ["C", "2i", 0.2366, 0.4426, 0.1951], ["C", "2i", 0.2846, 0.3953, 0.0948], ["C", "2i", 0.3125, 0.774, 0.5179], ["C", "2i", 0.3167, 0.9895, 0.2661], ["C", "2i", 0.4411, 0.1943, 0.4904], ["H", "2i", 0.011, 0.4192, 0.3072], ["H", "2i", 0.0301, 0.0264, 0.7614], ["H", "2i", 0.0486, 0.6394, 0.4461], ["H", "2i", 0.0565, 0.9527, 0.3581], ["H", "2i", 0.0784, 0.2745, 0.7166], ["H", "2i", 0.0926, 0.7368, 0.1919], ["H", "2i", 0.1489, 0.925, 0.0305], ["H", "2i", 0.1707, 0.2619, 0.9702], ["H", "2i", 0.2234, 0.8641, 0.5052], ["H", "2i", 0.2395, 0.7461, 0.79], ["H", "2i", 0.2896, 0.7446, 0.5898], ["H", "2i", 0.2914, 0.5579, 0.4583], ["H", "2i", 0.3164, 0.9197, 0.937], ["H", "2i", 0.3446, 0.8032, 0.0267], ["H", "2i", 0.4181, 0.431, 0.0649], ["O", "2i", 0.4256, 0.4973, 0.6557], ["O", "2i", 0.4738, 0.3416, 0.8103], ["N", "2i", 0.2497, 0.1674, 0.4984], ["N", "2i", 0.2563, 0.6813, 0.3305], ["N", "2i", 0.4945, 0.0359, 0.2521], ["S", "2i", 0.4237, 0.5738, 0.2662]]}}, "measured": ["Measured at 173 K: a = 5.799 Å, b = 9.149 Å, c = 12.857 Å, α = 92.15°, β = 94.28° and γ = 90.55° (Yathirajan et al., Acta Crystallographica E, 2005; COD 2206247). The relaxed volume is 7.4% smaller. In the measured cell, the relaxed fractional coordinates put every atom but H within 0.19 Å of its measured place, and every H within 0.37 Å. A measured place of H is often rough, above all where it was found with X-rays, which hardly see H and put it too near the atom that it is bonded to."], "notes_on_the_results": {"notes": ["DFT reaches this structure both by itself and after a learned potential has taken the relaxation's first steps. No distortion of lower symmetry was looked for, except any that an order of spins or orbitals brings, so the crystal may be unstable against one.", "Its volume ends 7% smaller than in the measured structure from which it began. The calculation leaves out thermal and zero-point expansion.", "The strongest bonds, judged by their lengths, form separate C₁₃H₁₅O₂N₃S groups, and the shortest contact between those is H–H at 2.15 Å. Between atoms other than H it is C–O at 3.08 Å.", "No moments survive from a start with parallel spins.", "The band gap is indirect, from a point near k = (−0.46, 0.26, 0.3) to a point near k = (0.16, −0.33, 0.16). The least direct gap lies at a point near k = (−0.43, 0.32, 0.16). Here k is in the reciprocal axes of the conventional cell."]}, "run_times": {"relaxation_and_ground_state": ["The learned potential PET-MAD, first guess at the structure, which DFT may not use (68 atoms): 54 s on 4 vCPUs (AMD EPYC).", "r²SCAN+rVV10 single point, 2 runs (68 atoms, 16 k-points, spin-polarised): 12 to 15 s each on 16 vCPUs (AMD EPYC).", "r²SCAN+rVV10 relaxation, 4 runs (68 atoms): from 13 s (12 k-points, 5 steps) to 38 s (16 k-points, 15 steps) on 16 vCPUs (AMD EPYC), summing to 1.8 min.", "r²SCAN+rVV10 single point with band energies, 3 runs (68 atoms, 16 k-points): from 26 s (bands at 53 k-points) to 34 s (bands at 30 k-points) on 16 vCPUs, summing to 93 s.", "Together these used 64 vCPU-minutes."]}}